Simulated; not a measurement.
{"material": "amorphous Si₀.₈Sc₀.₂O₁.₉ on GaN", "family": "amorphous insulators on GaN and silicon carbide", "design": {"channel": "GaN", "host": "Si", "guest": "Sc", "share": 0.2, "nitrogen": 0}, "what": "one cell of amorphous Si₀.₈Sc₀.₂O₁.₉", "formula": "Sc8O76Si32", "method": "Quenched from the melt with the learned potential PET-MAD, which also gave the vibrations, and relaxed with its cell in r²SCAN (our DFT code). The gap with vibrations is from one snapshot, so its difference from the gap at rest is noisy. A gap is at Γ. It passes over one filled level for every 20 anions, and up to as many empty ones that are spread over fewer than ten atoms. The optical permittivity is from r²SCAN in VASP.", "check_against_measurements": {"summary": "Barriers for holes were compared with 18 photoemission values from three groups, mostly of simple oxides on GaN. A change of insulator within one group's values was 0.63 eV off, against 1.03 eV for predicting no change, but among the metal oxides alone it was hardly better than predicting no change. Barriers for electrons failed the same check (1.6 eV off, no better than no change), and oxynitrides, the interface's own dipole and the other properties are unchecked.", "properties": {"barrier for holes": {"bar": "missed, with an error in a change of 0.63 eV, where 0.5 was allowed and predicting no change gives 1.03", "least_change_taken_as_resolved": "0.65 eV"}}, "failed": {"barrier for electrons": "an error in a change of 1.63 eV, against a bar of 0.50 and 1.60 for predicting no change"}}, "known_limit": "Against 12 measured cases on GaN and SiC, ten of this method's conduction edges were within about 0.8 eV, as often high as low. MgO's was about 3 eV too low, and that of an oxide of Al and Ti 1.5 eV too high. So a change in the barrier for electrons between insulators was no better than predicting none.", "caveats": ["By our own rule, a cell is partly crystallised if its cations' strongest Bragg peak is over half a perfect crystal's. Glassy ones have 0.15 to 0.4 of it, and some lie between.", "The hybrid's gaps of these glasses can miss those of real films by about 2 eV either way. Silica's is 9.9 eV against a measured 8.9 (Afanas'ev and Stesmans, 2000), and MgO's barriers on GaN are 2.3 eV for holes and 0.1 for electrons, against a measured 1.2 and 2.8 (Supardan and colleagues, 2019)."], "quench_ps": 13.8, "partly_crystallised": false, "density_g_cm3": 2.416, "optical_permittivity_zz": 2.423, "gap_ev": {"r2scan": 5.245, "hse06": 6.377, "dielectric_dependent_pbe0": 8.797, "dielectric_dependent_pbe0_with_vibrations": 8.949}, "cations": {"Sc": {"anions_around": 5.25, "median_bond_angstrom": 2.064}, "Si": {"anions_around": 4.0, "median_bond_angstrom": 1.621}}, "largest_force_left_ev_angstrom": 0.032, "structure_from_learned_potential": {"lattice_angstrom": [[12.035, 0.0, 0.0], [0.0, 12.035, 0.0], [0.0, 0.0, 12.035]], "sites_fractional": [["O", 0.1316, 0.3322, 0.9707], ["Sc", 0.1759, 0.6067, 0.2378], ["O", 0.3028, 0.732, 0.9859], ["O", 0.9949, 0.4016, 0.3661], ["Si", 0.1001, 0.2577, 0.8683], ["O", 0.6151, 0.9067, 0.7918], ["Si", 0.8268, 0.8237, 0.9806], ["O", 0.6735, 0.6447, 0.4567], ["Si", 0.4246, 0.5802, 0.7011], ["O", 0.2983, 0.7133, 0.2906], ["O", 0.1762, 0.8785, 0.2318], ["Si", 0.6322, 0.5481, 0.1267], ["O", 0.3593, 0.9371, 0.3392], ["Si", 0.6238, 0.9066, 0.3644], ["O", 0.7003, 0.8786, 0.995], ["O", 0.6097, 0.8531, 0.2428], ["Si", 0.1549, 0.8685, 0.7353], ["Si", 0.9069, 0.1899, 0.5658], ["O", 0.9681, 0.8722, 0.288], ["Si", 0.134, 0.1722, 0.2709], ["O", 0.099, 0.0559, 0.3326], ["O", 0.22, 0.1587, 0.1673], ["O", 0.5823, 0.8402, 0.47], ["O", 0.8604, 0.7119, 0.0522], ["O", 0.2081, 0.9347, 0.9864], ["Si", 0.0485, 0.3545, 0.6364], ["O", 0.5362, 0.189, 0.6149], ["O", 0.3091, 0.5799, 0.6267], ["Si", 0.2074, 0.5361, 0.5529], ["O", 0.8986, 0.0632, 0.514], ["O", 0.8108, 0.4909, 0.416], ["Si", 0.8452, 0.4219, 0.0408], ["O", 0.1246, 0.8332, 0.6084], ["O", 0.9561, 0.7783, 0.4809], ["O", 0.3833, 0.1078, 0.0353], ["O", 0.3761, 0.3089, 0.1084], ["O", 0.3716, 0.8582, 0.1422], ["Si", 0.9558, 0.7506, 0.3458], ["Si", 0.3016, 0.8414, 0.2611], ["O", 0.3876, 0.3645, 0.5002], ["O", 0.5218, 0.4704, 0.1222], ["Si", 0.5771, 0.5783, 0.5196], ["Si", 0.3801, 0.4687, 0.4104], ["O", 0.2522, 0.5177, 0.4251], ["Sc", 0.1611, 0.4834, 0.0205], ["Sc", 0.259, 0.2525, 0.5063], ["Si", 0.0057, 0.3735, 0.2335], ["O", 0.8363, 0.6938, 0.3198], ["O", 0.0355, 0.8815, 0.8013], ["O", 0.321, 0.1492, 0.6403], ["O", 0.9523, 0.4302, 0.5809], ["Sc", 0.8527, 0.1937, 0.8519], ["O", 0.0543, 0.6668, 0.3224], ["O", 0.046, 0.3369, 0.7684], ["Si", 0.4441, 0.0995, 0.5854], ["Sc", 0.5195, 0.3514, 0.6164], ["O", 0.776, 0.0534, 0.8693], ["O", 0.0108, 0.6882, 0.8956], ["O", 0.0426, 0.2306, 0.5748], ["O", 0.6769, 0.5567, 0.2545], ["Sc", 0.5584, 0.8198, 0.0964], ["Si", 0.7516, 0.5967, 0.3575], ["O", 0.0287, 0.2411, 0.2276], ["Si", 0.3127, 0.8612, 0.0167], ["Si", 0.3974, 0.4341, 0.1547], ["O", 0.2091, 0.197, 0.8156], ["O", 0.4579, 0.4541, 0.725], ["O", 0.1697, 0.406, 0.5928], ["O", 0.1997, 0.242, 0.3665], ["O", 0.8556, 0.2021, 0.6863], ["O", 0.7282, 0.4883, 0.0534], ["O", 0.0852, 0.6395, 0.0898], ["O", 0.8896, 0.3915, 0.1662], ["Si", 0.3484, 0.1823, 0.1402], ["Si", 0.2798, 0.6726, 0.867], ["O", 0.9573, 0.7133, 0.6845], ["O", 0.4703, 0.5622, 0.4377], ["O", 0.3903, 0.121, 0.4583], ["O", 0.2991, 0.5164, 0.1163], ["O", 0.7574, 0.9449, 0.3857], ["Si", 0.4476, 0.0412, 0.941], ["O", 0.1074, 0.4482, 0.1903], ["Si", 0.0666, 0.9552, 0.2459], ["Sc", 0.5878, 0.8646, 0.6335], ["O", 0.4019, 0.6541, 0.8093], ["Si", 0.9729, 0.6416, 0.0167], ["O", 0.0397, 0.0235, 0.1366], ["Si", 0.8075, 0.9677, 0.5051], ["O", 0.2242, 0.7688, 0.788], ["O", 0.4295, 0.9068, 0.958], ["O", 0.2133, 0.5602, 0.8827], ["O", 0.7507, 0.9201, 0.6098], ["Si", 0.2807, 0.1005, 0.7616], ["O", 0.8506, 0.2744, 0.4752], ["O", 0.5252, 0.6475, 0.6291], ["Si", 0.6713, 0.9754, 0.8889], ["O", 0.9212, 0.9118, 0.9996], ["O", 0.6205, 0.4575, 0.5557], ["O", 0.4663, 0.9744, 0.6145], ["O", 0.5967, 0.6692, 0.0812], ["Si", 0.8979, 0.401, 0.4575], ["O", 0.5792, 0.0561, 0.951], ["O", 0.104, 0.6193, 0.5548], ["Sc", 0.0523, 0.0003, 0.9809], ["O", 0.5605, 0.028, 0.3629], ["O", 0.396, 0.0797, 0.8242], ["Si", 0.4304, 0.0518, 0.3463], ["O", 0.0148, 0.1543, 0.8952], ["O", 0.392, 0.4208, 0.2891], ["O", 0.9414, 0.511, 0.9966], ["Si", 0.0372, 0.7342, 0.5786], ["O", 0.8293, 0.792, 0.8468], ["O", 0.8348, 0.3205, 0.9555], ["Si", 0.9546, 0.7691, 0.8058], ["O", 0.4191, 0.1378, 0.2455], ["O", 0.2117, 0.9888, 0.7394]]}, "structure_after_r2scan": {"lattice_angstrom": [[11.83, -0.034, -0.211], [-0.034, 11.692, 0.049], [-0.211, 0.049, 12.297]], "sites_fractional": [["O", 0.1343, 0.3346, 0.9679], ["Sc", 0.1705, 0.616, 0.2379], ["O", 0.3123, 0.7349, 0.9817], ["O", 0.9899, 0.3946, 0.3617], ["Si", 0.1044, 0.2648, 0.8623], ["O", 0.6136, 0.9177, 0.7879], ["Si", 0.8206, 0.8224, 0.9743], ["O", 0.6774, 0.6391, 0.4563], ["Si", 0.4234, 0.5872, 0.6978], ["O", 0.3061, 0.7111, 0.2912], ["O", 0.1746, 0.8702, 0.2259], ["Si", 0.6291, 0.5497, 0.1244], ["O", 0.3622, 0.9418, 0.3347], ["Si", 0.6309, 0.9038, 0.3738], ["O", 0.698, 0.8856, 0.9914], ["O", 0.6116, 0.8559, 0.2512], ["Si", 0.1487, 0.8743, 0.7388], ["Si", 0.9187, 0.1653, 0.5639], ["O", 0.9614, 0.8706, 0.2791], ["Si", 0.1384, 0.1687, 0.268], ["O", 0.1009, 0.0497, 0.3279], ["O", 0.2264, 0.1465, 0.1718], ["O", 0.5809, 0.8357, 0.4735], ["O", 0.8491, 0.7069, 0.046], ["O", 0.2133, 0.9417, 0.985], ["Si", 0.0473, 0.3509, 0.6339], ["O", 0.5413, 0.1834, 0.619], ["O", 0.3046, 0.5947, 0.6231], ["Si", 0.2013, 0.5434, 0.5509], ["O", 0.9204, 0.0314, 0.5282], ["O", 0.7952, 0.4647, 0.4092], ["Si", 0.8399, 0.4182, 0.0393], ["O", 0.1168, 0.8434, 0.6121], ["O", 0.9418, 0.8001, 0.4826], ["O", 0.3952, 0.1187, 0.0414], ["O", 0.3609, 0.3178, 0.1172], ["O", 0.3745, 0.8597, 0.1431], ["Si", 0.9518, 0.7524, 0.3457], ["Si", 0.3059, 0.8421, 0.2586], ["O", 0.3823, 0.3646, 0.4991], ["O", 0.5138, 0.4748, 0.1198], ["Si", 0.5779, 0.5821, 0.5245], ["Si", 0.3739, 0.4738, 0.4132], ["O", 0.2439, 0.5228, 0.4271], ["Sc", 0.1559, 0.4887, 0.0227], ["Sc", 0.2515, 0.2485, 0.5058], ["Si", 0.0014, 0.3717, 0.2316], ["O", 0.8384, 0.6793, 0.3253], ["O", 0.0281, 0.8849, 0.8003], ["O", 0.3236, 0.1483, 0.6391], ["O", 0.9458, 0.4188, 0.5712], ["Sc", 0.8574, 0.1986, 0.8403], ["O", 0.0599, 0.676, 0.3397], ["O", 0.0405, 0.343, 0.7644], ["Si", 0.4454, 0.0931, 0.5865], ["Sc", 0.5157, 0.3492, 0.6183], ["O", 0.785, 0.0555, 0.8681], ["O", 0.0011, 0.6839, 0.8924], ["O", 0.0557, 0.2214, 0.5777], ["O", 0.6707, 0.5538, 0.2519], ["Sc", 0.564, 0.83, 0.1039], ["Si", 0.7461, 0.5832, 0.3583], ["O", 0.0322, 0.2386, 0.2193], ["Si", 0.3192, 0.8657, 0.0174], ["Si", 0.3901, 0.4449, 0.1609], ["O", 0.2155, 0.2158, 0.8047], ["O", 0.451, 0.4557, 0.7189], ["O", 0.167, 0.4108, 0.5936], ["O", 0.2017, 0.2443, 0.3625], ["O", 0.8665, 0.1913, 0.6781], ["O", 0.7219, 0.4868, 0.0517], ["O", 0.0802, 0.6528, 0.0903], ["O", 0.8818, 0.3849, 0.1637], ["Si", 0.3533, 0.1848, 0.1466], ["Si", 0.2827, 0.6736, 0.8665], ["O", 0.9481, 0.716, 0.6829], ["O", 0.4654, 0.5691, 0.4464], ["O", 0.3915, 0.12, 0.4604], ["O", 0.2911, 0.5312, 0.1226], ["O", 0.7687, 0.9254, 0.3971], ["Si", 0.454, 0.054, 0.9455], ["O", 0.0998, 0.4554, 0.1919], ["Si", 0.0649, 0.9514, 0.2386], ["Sc", 0.5964, 0.8577, 0.6343], ["O", 0.4031, 0.6575, 0.8066], ["Si", 0.9668, 0.644, 0.0145], ["O", 0.037, 0.0231, 0.1316], ["Si", 0.8389, 0.9191, 0.511], ["O", 0.2185, 0.7701, 0.7894], ["O", 0.4394, 0.9158, 0.9676], ["O", 0.2138, 0.5596, 0.8868], ["O", 0.7684, 0.8831, 0.6114], ["Si", 0.2829, 0.1099, 0.7603], ["O", 0.8617, 0.2455, 0.4666], ["O", 0.5296, 0.6547, 0.6316], ["Si", 0.6719, 0.9844, 0.8855], ["O", 0.9263, 0.9019, 0.9935], ["O", 0.6201, 0.4581, 0.5641], ["O", 0.4627, 0.964, 0.6149], ["O", 0.5987, 0.6761, 0.0801], ["Si", 0.8937, 0.3806, 0.4501], ["O", 0.5875, 0.0737, 0.946], ["O", 0.092, 0.6254, 0.5532], ["Sc", 0.0532, 0.0021, 0.9791], ["O", 0.5705, 0.0309, 0.3736], ["O", 0.3965, 0.0886, 0.8303], ["Si", 0.4387, 0.0566, 0.3511], ["O", 0.0215, 0.1554, 0.8872], ["O", 0.3903, 0.4335, 0.2926], ["O", 0.9424, 0.5072, 0.0017], ["Si", 0.0283, 0.7419, 0.5826], ["O", 0.8179, 0.7909, 0.8432], ["O", 0.8305, 0.3193, 0.9503], ["Si", 0.9447, 0.7702, 0.8039], ["O", 0.431, 0.1467, 0.2513], ["O", 0.2065, 0.9976, 0.7458]]}, "run_times": ["r²SCAN and HSE06 on the channel's crystal in our DFT code (4 atoms): 11 s on 16 vCPUs (Intel Xeon).", "melt, quench and vibrations of the glass with PET-MAD, 6 runs (116 atoms): 1,742 to 3,213 s each on 4 vCPUs (AMD EPYC, Intel Xeon).", "r²SCAN relaxation of the glass in our DFT code, 6 runs (116 atoms): 104 to 599 s each on 16 vCPUs (AMD EPYC, Intel Xeon).", "levels of the glass in our DFT code, once with HSE06 and twice with dielectric-dependent PBE0, 6 runs (116 atoms): 260 to 508 s each on 16 vCPUs (AMD EPYC, Intel Xeon).", "melt and quench of the insulator on the channel with PET-MAD, 10 runs (293 atoms): 1,412 to 2,044 s each on 16 vCPUs (AMD EPYC).", "r²SCAN relaxation of the stack in our DFT code, 10 runs (383 atoms): 265 to 794 s each on 16 vCPUs (AMD EPYC, Intel Xeon)."]}